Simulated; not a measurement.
{"formula": "La2Se3", "space_group": "P2_1/m", "property": "effective masses", "method": {"name": "r²SCAN+rVV10 without spin–orbit coupling or phonons, as the bare bands' conductivity masses, averaged over each edge's carriers at 300 K", "program": "The DFT code and BoltzTraP2 26.3.1", "known_error": "In our tests against HSE06 with spin–orbit coupling, r²SCAN's mean masses were 8% off for the electrons of 12 semiconductors and 13% off for the holes of nine, which were mostly too light."}, "notes": ["A carrier's mass is the harmonic mean over directions.", "The distance to the next band is the least at one k-point, among the states within 0.1 eV of the edge."], "caution": "The crystal's structure or ground state is in some doubt; see the notes after the results.", "structure": {"cell": {"a": 8.346, "b": 4.262, "c": 8.511, "beta": 93.17}, "sites": [["La", "2e", 0.1878, 0.25, 0.1428], ["La", "2e", 0.2642, 0.25, 0.617], ["Se", "2e", 0.4853, 0.25, 0.3277], ["Se", "2e", 0.8214, 0.25, 0.1089], ["Se", "2e", 0.8829, 0.25, 0.6223]], "relaxed_in": "r²SCAN+rVV10", "starting_structure": "a calculated one from the Alexandria database"}, "values": {"electron_mass_mₑ": 0.57, "electron_masses_by_direction_mₑ": {"along b": 0.44, "at 12° from c": 0.49, "at 12° from the normal to the bc plane": 1.1}, "electron_density_of_states_mass_mₑ": 0.6, "effective_density_of_conduction_states_at_300_K_per_cm3": 1.2e+19, "conduction_bottom_at": "Γ", "distance_to_the_next_conduction_band_eV": 0.68, "hole_mass_mₑ": 0.96, "hole_masses_by_direction_mₑ": {"at 21° from [10−1]": 0.44, "along b": 1.6, "at 20° from [101]": 4.5}, "hole_density_of_states_mass_mₑ": 2.0, "effective_density_of_valence_states_at_300_K_per_cm3": 7.1e+19, "valence_top_at": "Γ", "distance_to_the_next_valence_band_eV": 0.41}, "ground_state": {"method": "r²SCAN+rVV10", "program": "dft", "energy_above_hull_meV_per_atom": 76, "magnetic_order": "none"}, "notes_on_the_results": {"notes": ["The remaining notes are on the crystal's structure and ground state.", "The crystal lies 76 meV per atom above another structure of this formula, one built by analogy with a form of Pm₂Se₃, in space group Pnma.", "At its size, the gap in r²SCAN+rVV10 is typically 20 to 40% too narrow, by our tests, and can be under half the real one."]}, "run_times": {"this_property": ["r²SCAN+rVV10 single point with band energies, 6 runs (10 atoms, 36 k-points): from 9 s (bands at 56 k-points) to 30 s (bands at 257 k-points) on 16 vCPUs, summing to 2.0 min.", "r²SCAN+rVV10 single point with band energies (10 atoms, 36 k-points, bands at 1 k-point): 7 s on 4 vCPUs (AMD EPYC).", "BoltzTraP2, band interpolation and Boltzmann transport (10 atoms, 3 bands, 730 irreducible k-points): 30 s on 4 vCPUs (AMD EPYC).", "Together these used 34 vCPU-minutes."]}}